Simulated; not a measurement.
{"formula": "Li4InAsO6", "space_group": "C2", "property": "point defect", "of": {"defect": "Mg on Li's site", "site": ["Li", "2b", 0, 0.819, 0.5]}, "method": {"name": "HSE06 supercell at one k-point, with the atoms held where r²SCAN left them after a search in PBEsol, and corrected for its size", "program": "VASP 6.6.1, with our DFT code for the band gap and the permittivities, and pydefect 0.10.1 for the correction"}, "notes": ["This Mg has its usual valence at a charge of +1, so at −1 the last electrons may be trapped on the host's atoms beside it, or lie in its own 3s shell. Only the nearest neighbours are listed, so longer bonds may be left out.", "The remaining notes are on the crystal's structure and ground state.", "The gap in r²SCAN is typically 20 to 30% too narrow, by our tests."], "caution": "Some of these results are doubtful; see the notes after them.", "values": {"host_band_gap_eV": 4.89, "stable_charges": null, "transition_levels": [{"charges": "+1/-1", "above_valence_band_eV": null, "below_conduction_band_eV": null}]}, "structure": {"cell": {"a": 5.172, "b": 9.079, "c": 5.083, "beta": 109.05}, "sites": [["Li", "2a", 0, 0, 0], ["Li", "2a", 0, 0.2927, 0], ["Li", "2a", 0, 0.6666, 0], ["Li", "2b", 0, 0.819, 0.5], ["In", "2b", 0, 0.4836, 0.5], ["As", "2b", 0, 0.152, 0.5], ["O", "4c", 0.218, 0.0094, 0.729], ["O", "4c", 0.2222, 0.1524, 0.2791], ["O", "4c", 0.2166, 0.2977, 0.7289]], "relaxed_in": "r²SCAN", "starting_structure": "a calculated one from the Open Quantum Materials Database"}, "ground_state": {"method": "r²SCAN", "program": "our DFT code", "energy_above_hull_meV_per_atom": 89, "magnetic_order": "none"}, "notes_on_the_results": {"notes": ["Charges from +1 to −1 were calculated, in a supercell of 96 atoms whose images lie 10.2 Å apart. There, at one mean-value k-point, away from Γ, VASP relaxed 13 defect structures with PBEsol, and then, with r²SCAN, the best at each charge that the defect held. A relaxation stops, often at its first step in the second functional, once it is predicted to gain under 4 meV more in the first or 8 meV in the second, and that gain is counted. One that runs out of steps may have up to 50 meV left. The size correction (after Kumagai and Oba) uses a static permittivity of 12.1 to 18.3 by axis. Of three sites it is on the one that is lowest at a charge of +1, by 0.05 and 0.13 eV in PBEsol. Its other charges were started only there, and on another site its levels may differ. Of the four sites that Li has, only three were calculated.", "VASP then ran HSE06 on three of the defect's structures and on the perfect cell, with the atoms held. Those are the states that were stable in r²SCAN or might become so, and the hybrid hasn't tested any other charge. The valence-band top is the perfect cell's highest level, moved by r²SCAN's step from its k-point to the true top, and the gap of 4.9 eV is HSE06's by our DFT code.", "As the Fermi level rises through the gap, the defect's charge seems to go from +1 to −1. (+1/−1) isn't settled: at a charge of 0, the study in r²SCAN, with self-interaction taken out, traps its electron, and the hybrid binds it less than that study does, and by under 0.6 eV if at all, on a structure from that study. Whatever that state's energy, the charges +1 and −1 cross 4.11 eV above the valence-band top and 0.78 eV below the conduction-band bottom, so the donor level is at least that deep. The charge of −1 may not be stable at all, since the state at a charge of 0 may lie lower.", "Counting from the valence-band top, the study from r²SCAN's energies, in the same gap, has (+1/0) at 3.70 eV; (0/−1) unsettled at 4.35 eV. That study's energy at a charge of 0 isn't plain r²SCAN's, whose self-interaction tends to spread a carrier. The trapped electron's energy is taken from its orbital, as calculated in the same structure without that carrier. Not all of that study's levels are settled.", "At a charge of +1, it has 6 O at 2.10 Å, where Li had 6 O at 2.14 to 2.18 Å. At a charge of −1, it has 6 O at 2.05 to 2.16 Å, where Li had 6 O at 2.14 to 2.18 Å.", "With self-interaction taken out, the study in r²SCAN traps an electron 1.20 eV from the conduction-band bottom, at a charge of 0. Methods can differ by half an eV or more on such a carrier, even on one structure.", "These further numbers aren't settled. A state at a charge of 0 isn't counted, since a carrier is bound less than in r²SCAN with its self-interaction taken out. If it is counted, then by HSE06's own states, at +1, 0 and −1, the metastable (+1/0) lies 0.30 eV below the conduction-band bottom.", "HSE06 often makes so wide a gap too narrow, by a few tenths of an eV or, in the widest, by over 2 eV, so levels may lie further from one edge or both than is given, and one just inside the true gap may be missed."], "on_the_method": {"known_error": "Twenty donors' levels were 0.13 eV from measured ones on average, but the eight deeper than 0.1 eV were 0.3 off and the worst 1.2."}}, "run_times": {"this_property": ["Our DFT code, r²SCAN single point (12 atoms, 100 k-points): 17 s on 4 vCPUs (Intel Xeon).", "Our DFT code, HSE06 single point with band energies (12 atoms, 48 k-points, bands at 1 k-point): 2.2 min on 16 vCPUs (Intel Xeon).", "Our DFT code, r²SCAN single point with band energies (12 atoms, 192 k-points, bands at 4 k-points): 28 s on 4 vCPUs (Intel Xeon).", "Our DFT code, r²SCAN DFPT Γ-point phonons, permittivity and Born charges with their ground state (12 atoms, 100 k-points, further k-points of its own for the field's response): 37 s on 16 vCPUs (Intel Xeon).", "pydefect, finite-size charge corrections, 18 runs: 1 to 3 s each on 4 vCPUs (AMD EPYC), summing to 34 s.", "Its runs, timed or not, include those on the perfect crystal, and the semilocal search for the defect's structures."]}}